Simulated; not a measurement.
{"step": "AlH(CH3)2F* + TiF3* → Ti(CH3)F3* + AlH(CH3)F*", "face": "γ-TiAl(110)", "about": "Part of a network of reactions for the thermal atomic layer deposition of TiAl on itself. The slab was cut from the crystal at rev-vdW-DF2's lattice (a = 2.808, c = 4.064 Å), and is 8.4 Å thick, with its lowest 57% of atoms held and Al outermost. Its indices are those of the usual four-atom cell, whose a is √2 times that one. In rev-vdW-DF2 it had the lowest surface energy, by only 1 to 3%, of 8 endings of 5 low-index faces that aren't polar, each in its smallest cell, at chemical potentials midway between those of the film's equilibria with its two neighbouring solids. In rev-vdW-DF2's tests of this slab with Cl, CO and an adatom, a finer k-mesh than the energies' moved an energy of adsorption by up to 0.02 eV (1.3%), a wider cell (where the site was the same) by 0.02 eV (1.4%), and more held layers by 0.09 eV (6.0%), where the percentages are of those energies' mean size. The film is taken to be this form of the crystal, though it may grow in another, or be amorphous. The clean slab has no moment in rev-vdW-DF2, but r²SCAN+rVV10 has a magnetic state that is 5 meV an atom lower, which isn't used.", "method": "Plane-wave PAW DFT in our DFT code. rev-vdW-DF2 made the structures and vibrations, from starts that learned potentials proposed, and r²SCAN+rVV10, optB88-vdW and RPBE are single points on those structures. optB88-vdW is close kin to rev-vdW-DF2, so their agreement shows little, and RPBE has no dispersion, so it binds large fragments too weakly. A star marks what is adsorbed. Each fragment is alone in its cell on a clean face, where a film that grows is crowded and rough. Energies are electronic, with no zero-point energy unless they say so. The slab is Al48Ti36, with its lowest 48 atoms held, in a cell of 1.37 nm² by 27.5 Å, with a dipole correction. Its k-mesh is 2×2 shifted for structures and 3×3 for energies, which are extrapolated from a Gaussian smearing of 0.2 eV. Each energy had a search for lower electronic states. rev-vdW-DF2's also tested for a magnet, and the other methods have spin only where it found one. Wavenumbers are with the slab held still, so by the reduced mass the stretch of a bond to one of its atoms is too low, by up to about half where that atom is much the lighter. Reactants and products are each at their lowest found, and apart, from runs that aren't among those timed here. Atoms count as bonded within 1.22 times the sum of their covalent radii plus 0.1 Å, and hollows of different stacking aren't told apart.", "search": "The learned potential PET-MAD began 18 scans and 40 guesses with the bonds half made, and refined the lowest, which it also tried at 24 other places. Another learned potential climbed from 32 copies of the lowest tops. DFT tried 1 of the lowest paths, and a lower one may exist. Moves between sites and conformers are taken to be faster than the step. One calculator jumped between all these structures, which is the likely cause of any warning on its trajectory's energy.", "known_errors": ["Against 15 barriers of small molecules on Ru, Rh, Ir and NiAl, derived from measurements (three are those of functionals that match molecular beams, one of them RPBE), the mean absolute error was 0.41 eV (46% of the mean size) in rev-vdW-DF2, 0.50 (55%) in r²SCAN+rVV10, 0.35 (39%) in optB88-vdW and 0.16 (18%) in RPBE. On average rev-vdW-DF2 put the 7 from the gas 0.56 eV (77%) too low, the 5 splittings on the surface 0.29 eV (31%) too low and the 3 recombinations 0.28 eV (22%) too high. In rev-vdW-DF2, 29 differences between them of over 0.2 eV (0.87 on average) were 58% off, and 86% had the right sign. So rev-vdW-DF2 missed our pass mark (0.2 eV and 25%, with differences under 50% off and 85% right in sign). RPBE met it. Trends between faces are barely tested. No measured case had a halogen, a precursor or a large ligand, or was on Mo or a silicide.", "In all 26 whole reactions that were checked against tabulated enthalpies (of metal halides, carbonyls and RuO₄), all four methods put the way from the gaseous precursor to the film too far uphill, by a mean 1.6 to 1.9 eV a molecule (47% to 57% of the mean size). Their spread doesn't show this error, and how it's shared among the steps is unknown.", "A random 162 steps were searched again on PET-MAD alone, about three times as hard and from another seed. In rev-vdW-DF2 its top was over 0.1 eV lower (about 14% of a typical barrier) in 24, and that much higher in 11. Only 10 of the lower ones were converged saddles that lead to the products, and those were at most 0.5 eV lower.", "As a test of the program alone, VASP made r²SCAN+rVV10 single points on the same structures for 1099 steps of smaller fragments without spin. Its barriers differed from our DFT code's by a mean 0.004 eV (0.6% of their mean size), and by at most 0.03."], "outcome": "The top is a saddle that was converged on DFT's forces, with a negative curvature along its mode. DFT relaxations from its two sides gave the structures before and after it. Those could stop at 0.05 eV/Å, so either may be a shelf and no true minimum.", "top_above_the_reactants_eV": {"rev-vdW-DF2": 0.36, "r²SCAN+rVV10": 0.2, "optB88-vdW": 0.49, "RPBE": 0.88, "range": "0.68 eV, 141% of their mean size (0.29 eV without RPBE)"}, "reaction_energy_eV": {"rev-vdW-DF2": -0.7, "r²SCAN+rVV10": -0.9, "optB88-vdW": -0.54, "RPBE": -0.29, "range": "0.61 eV, 100% of their mean size (0.36 eV without RPBE)", "signs": "agree"}, "rates": {"about": "By transition-state theory, at kT/h over the highest in free energy of the top and the two sides, with no tunnelling, diffusion or count of equivalent paths. Where two fragments meet, a constant is per site, and is to be multiplied by both coverages. The adsorbate's atoms vibrate harmonically on a rigid slab, with imaginary modes and those under 50 cm⁻¹ raised to that, which understates the entropy of what is loosely bound.", "°C": [200, 300, 400], "forward": {"rev-vdW-DF2_zero_point_change_to_the_top_eV": 0.02, "rev-vdW-DF2_prefactor_over_the_top_at_300_°C_per_s": "7.4e+10", "log10_rate_constant_per_s": {"rev-vdW-DF2": [6.9, 7.5, 8.0], "r²SCAN+rVV10": [8.6, 8.9, 9.2], "optB88-vdW": [5.5, 6.4, 7.0], "RPBE": [1.3, 2.9, 4.1], "range": [7.3, 6.0, 5.1], "range_without_RPBE": [3.1, 2.5, 2.2]}}, "backward": {"rev-vdW-DF2_zero_point_change_to_the_top_eV": 0.05, "rev-vdW-DF2_prefactor_over_the_top_at_300_°C_per_s": "1.4e+12", "log10_rate_constant_per_s": {"rev-vdW-DF2": [0.3, 2.4, 3.8], "r²SCAN+rVV10": [-0.1, 2.0, 3.5], "optB88-vdW": [0.7, 2.7, 4.1], "RPBE": [-0.9, 1.3, 2.9], "range": [1.6, 1.4, 1.2], "range_without_RPBE": [0.8, 0.7, 0.6]}}}, "in_rev-vdW-DF2": {"apart": {"AlH(CH3)2F*": "F to 1 Al; H to 1 Al", "TiF3*": "Ti to 4 Al and 1 Ti; F to 1 Al (×3)", "AlH(CH3)F*": "Al to 2 Al and 2 Ti; F to 1 Al; H to 1 Ti", "Ti(CH3)F3*": "Ti to 4 Al and 1 Ti; C to 1 Al; F to 1 Al (×3)"}, "along_the_path": {"before": {"eV_against_the_top_on_the_structures_mesh": -0.23, "parting_Al1–C2_Å": 2.01, "forming_C2–Ti12_Å": 2.72, "bonded": "Al to 1 Al; F to 1 Al (×4); H to 1 Ti; Ti to 3 Al and 2 Ti"}, "top": {"eV_against_the_top_on_the_structures_mesh": 0.0, "parting_Al1–C2_Å": 2.74, "forming_C2–Ti12_Å": 2.16, "bonded": "Al to 2 Al and 2 Ti; F to 1 Al (×4); H to 1 Ti; Ti to 3 Al and 2 Ti"}, "after": {"eV_against_the_top_on_the_structures_mesh": -0.07, "parting_Al1–C2_Å": 3.39, "forming_C2–Ti12_Å": 2.1, "bonded": "Al to 2 Al and 2 Ti; F to 1 Al (×4); H to 1 Ti; Ti to 3 Al and 2 Ti"}}, "at_the_top": {"bonds_to_the_slab_Å": {"Al1–Al(s)": [2.74, 2.81], "Al1–Ti(s)": [2.87, 3.16], "F10–Al(s)": [1.88], "H11–Ti(s)": [1.84], "Ti12–Al(s)": [2.74, 2.84, 3.14], "Ti12–Ti(s)": [2.99, 3.23], "F13–Al(s)": [1.91], "F14–Al(s)": [1.8], "F15–Al(s)": [1.85]}, "own_bonds_Å": {"Al1–C6": 1.97, "Al1–F10": 1.85, "Al1–H11": 1.79, "Al1–Ti12": 3.25, "C2–Ti12": 2.16, "H11–Ti12": 1.83, "Ti12–F13": 2.04, "Ti12–F14": 2.06, "Ti12–F15": 2.04}, "bader_charge_e": -2.2, "bader_charges_e": {"Al1": 1.7, "C2": -0.43, "C6": -0.71, "F10": -0.97, "Ti12": 1.55, "F13": -0.86, "F14": -0.85, "F15": -0.88}, "work_function_eV": {"clean": 4.29, "with_it": 4.44}, "d_band_centre_of_the_bonded_atoms_when_clean_eV": 1.13, "largest_move_of_a_slab_atom_Å": 0.35, "wavenumbers_cm-1": "137i 70 93 109 127 136 145 157 168 178 185 202 217 229 233 266 278 315 340 346 372 416 429 452 462 480 574 620 650 662 666 1148 1172 1255 1371 1388 1398 1403 1545 2810 2926 2992 3000 3010 3064", "structure_Å": "Al1 0.00 0.00 1.60; C2 -0.04 -2.06 3.40; H3 -0.88 -1.44 3.73; H4 0.92 -1.70 3.78; H5 -0.22 -3.07 3.85; C6 0.88 0.96 3.07; H7 1.93 0.68 3.22; H8 0.85 2.04 2.85; H9 0.35 0.79 4.02; F10 -1.81 0.14 1.91; H11 -0.24 -1.59 0.82; Ti12 -0.09 -3.25 1.59; F13 -0.98 -5.07 1.84; F14 -2.09 -2.76 1.82; F15 1.92 -3.14 1.92; Ti(s) 0.05 -1.28 -0.97; Ti(s) 0.00 1.45 -1.21; Al(s) 2.30 0.14 -0.01; Al(s) -2.28 0.17 0.09; Ti(s) 0.09 -3.99 -1.29; Al(s) 2.29 -2.73 0.15; Al(s) -2.28 -2.69 0.03; Al(s) -1.80 -5.47 0.17"}}, "doubts": ["Some of these results are doubtful; see the notes after them."], "notes_on_the_results": {"doubts": ["TiF3* has a moment, but r²SCAN+rVV10 would make the whole slab a magnet. So that method ran without spin, and its energy includes rev-vdW-DF2's change with spin, of -0.01 eV.", "TiF3* has a moment in RPBE that differs from rev-vdW-DF2's by over 2 μB, so that energy may include the slab's own magnetism."]}, "run_times": ["a search for a fragment's poses with the learned potential PET-MAD (95 atoms): 749 s on 16 vCPUs (AMD EPYC).", "a search for a step's saddles with the learned potential PET-MAD (99 atoms): 2,389 s on 16 vCPUs (AMD EPYC).", "rev-vdW-DF2 search for a saddle and its ends in our DFT code, with the learned potential PET-MAD choosing the steps (99 atoms): 540 s on 16 vCPUs (Intel Xeon).", "rev-vdW-DF2 relaxation of a slab in our DFT code (84 atoms): 24 s on 16 vCPUs (AMD EPYC).", "rev-vdW-DF2 single point on a slab in our DFT code, with a search for lower electronic states, 3 runs (84 to 99 atoms): 22 to 539 s each on 16 vCPUs (AMD EPYC, Intel Xeon).", "r²SCAN+rVV10 single point on a slab in our DFT code, with a search for lower electronic states, 2 runs (84 to 99 atoms): 122 to 303 s each on 16 vCPUs (AMD EPYC, Intel Xeon).", "optB88-vdW single point on a slab in our DFT code, with a search for lower electronic states, 2 runs (84 to 99 atoms): 37 to 99 s each on 16 vCPUs (AMD EPYC, Intel Xeon).", "RPBE single point on a slab in our DFT code, with a search for lower electronic states, 2 runs (84 to 99 atoms): 27 to 67 s each on 16 vCPUs (AMD EPYC, Intel Xeon).", "searches for saddles and their ends with a learned potential, and not DFT (99 atoms): 29 s on one shared H100.", "rev-vdW-DF2 force constants of an adsorbate by finite differences in our DFT code, 3 runs (99 atoms): 464 to 713 s each on 16 vCPUs (AMD EPYC, Intel Xeon)."]}